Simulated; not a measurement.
{"film": "amorphous Ga₂O₃", "guest": "Ir", "charge": "+2", "method": "Plane-wave PAW DFT in our DFT code, at Γ, in fixed periodic cells with one added atom of the guest. Many starts were proposed by a learned potential, and r²SCAN found every structure here, with a cutoff of 330 eV, coarse grids and a held total spin. Energies are single points at those structures, with a free spin and the program's search for lower electronic states, in r²SCAN, r²SCAN+rVV10 and PBEsol at 570 eV, and in HSE06 and DD-PBE0 at 510 eV. (The cutoffs are smooth, and the program's warnings quote their upper ends, 10% higher.) Another method may prefer another site, spin or path than r²SCAN's. DD-PBE0 is PBE0 with 1/ε∞ of exact exchange, here 0.29. A full shell with a wide gap was tested for a magnetic state only in r²SCAN. There is no spin–orbit coupling, and no thermal or zero-point term. A cell's highest filled and lowest empty Kohn–Sham levels are given where they lie at the guest, shifted for its images, which can put them outside the gap.", "cells": "The film is modelled by 6 periodic cells, with no surface, which were chosen from 8 for a low energy and a wide gap. First the learned potential PET-MAD-S 1.6 quenched them from the melt at a median rate of about 50 K/ps, with springs to keep hot anions from pairing. r²SCAN, in an earlier build of our DFT code, then aged each by keeping whichever of over 100 local disturbances lowered it, and r²SCAN+rVV10 relaxed it to zero stress. This record uses 2 of them.", "check_against_measurements": "This film and charge haven't been checked. In the method's main check, which it missed, singly charged ions' barriers in SiO₂ and As₂Se₃ were about a quarter too low. Six looser comparisons were from 56% too low to 31% too high, and four disputed or doubtful measurements were missed by factors of 2 to 9.", "known_errors": "Cells' barriers scatter by a median 21% of their mean. A missed chain leaves a barrier too high, and a missed site too low. Searched twice as hard from another seed, 11 barriers under 2.8 eV moved by a mean of 7% (37% at worst). Higher ones are usually too high: 11 moved by a mean of 12% (39% at worst), mostly downwards. The RPA, at r²SCAN's structures, differed from 113 full shells' barriers by a mean of 4%, and VASP's r²SCAN from 14 barriers by 1%. In cells four times as large, 9 barriers at charge +1 moved by a mean of 1.4%, and 3 other saddles weren't found again. Real films have rarer and deeper traps, and other defects, than a few small cells do.", "film_alone": {"atoms_in_a_cell": {"Ga": 42, "O": 63}, "density_g_per_cm3": 5.33, "r²SCAN_permittivity_at_Γ_as_a_median_of_three_cells": {"static": 11.27, "optical": 3.47}, "gap_at_Γ_eV": {"r²SCAN": 2.6, "r²SCAN+rVV10": 2.55, "PBEsol": 1.95, "HSE06": 3.78, "DD-PBE0": 4.93}}, "definitions": "A cell's barrier is the highest top on the lowest chain of hops found that takes the guest from its lowest site to a site at least 10 Å away, and counts from the lowest site. The search, in r²SCAN, pulled the guest from the low sites in many directions, ran elastic bands between some of them, converged the saddles that mattered, and relaxed to both sides of each. The other methods were run only at the first site and r²SCAN's one or two highest tops, so they can miss their own highest. It's that atom's own barrier, with no field and no other defect. The charge is the whole cell's, and the barrier has no correction for its images. The film's strain energy is that of its atoms as they stand, with the guest taken away, over the untouched film. Its lasting change compares the last site with the first, each emptied and relaxed. Two of the film's atoms count as bonded up to 0.33 Å over their covalent radii's sum, unless both are Si, Ge, B or P and they share two or more N, O or C neighbours. A bond is listed as broken or made only if their distance also changes by over 0.5 Å, and a metal's contacts with metals, Si or Ge aren't listed.", "this_charge's_mean_energy_over_the_stablest_at_mid-gap_eV": {"HSE06": 0.51}, "methods_spread_percent_of_r²SCAN's": 3, "methods_agree_on_the_cells'_order": true, "by_cell": {"cell 1": {"search": "7 paths that a learned potential proposed, 218 pulls and 16 bands met 154 sites and 27 converged saddles, in 10,045 force calls, of which the last 5,058 gained little or nothing.", "r²SCAN": {"lowest_site": {"film's_bonds_changed": {"broken": {"Ga–O": 8}, "made": {"Ga–O": 5}}, "neighbours_Å": "O 2.02, O 2.03, O 2.04, O 2.05, O 2.19, O 2.23", "guest's_Bader_charge_e": 1.4, "cell's_moment_μB": 1.0, "guest's_Hirshfeld_moment_μB": 0.01, "film's_strain_energy_eV": 4.62, "atoms_within_3.6_Å_of_the_guest_xyz": "O -1.32 0.02 -1.53; O -1.69 -0.65 0.91; O 0.35 -1.93 -0.56; O -0.59 1.86 0.61; O 1.89 0.48 -1.01; O 1.28 0.45 1.77; Ga 1.78 -1.43 -1.66; Ga 1.24 2.30 1.19; Ga -2.34 1.39 1.42; Ga 0.11 -0.09 3.17; Ga -3.04 -0.88 -0.60; Ga -1.51 -2.23 1.93; O 0.83 -0.68 -3.21; Ga -1.00 -0.64 -3.19; O -3.30 1.05 -0.21; O 1.22 3.18 -0.68; Ga 1.89 2.05 -2.08; O -0.08 -1.88 3.00; Ga -2.66 1.56 -1.84"}, "highest_top": {"distance_from_the_lowest_site_Å": 3.3, "film's_bonds_changed_since_then": {"broken": {"Ga–O": 7}, "made": {"Ga–O": 7}}, "neighbours_Å": "O 1.81, O 1.87, Ga 2.35, O 2.45, O 2.48, Ga 2.72", "guest's_Bader_charge_e": 0.88, "cell's_moment_μB": 1.0, "guest's_Hirshfeld_moment_μB": 0.64, "highest_filled_level": {"over_the_film's_valence_edge_eV": -0.04, "share_on_the_guest": 0.54}, "lowest_empty_level": {"over_the_film's_valence_edge_eV": 1.03, "share_on_the_guest": 0.57}, "film's_strain_energy_eV": 6.22, "atoms_within_3.6_Å_of_the_guest_xyz": "O 0.43 -0.72 1.61; O -0.52 1.59 -0.84; Ga -2.22 -0.52 -0.59; O 2.06 1.23 -0.46; O -0.63 -0.49 -2.35; Ga 2.65 -0.58 -0.19; Ga 1.04 2.13 -1.86; O -2.75 -0.61 1.21; O 2.11 -1.53 -1.72; Ga -0.43 -2.39 2.18; Ga 1.01 -0.95 -3.04; Ga -1.00 3.30 -0.23; O -1.16 1.16 3.05; Ga -2.68 0.99 2.03; O -2.62 -2.17 -1.16"}, "hops": [{"top_eV": 3.29, "neighbours_at_the_top_Å": "O 1.88, O 2.06, O 2.08, O 2.66, Ga 2.69", "next_site_eV": 1.83, "neighbours_there_Å": "O 2.01, O 2.02, O 2.04, O 2.13", "guest_moves_Å": 1.0, "film's_largest_move_Å": 1.8, "lesser_sites_passed": 1}, {"top_eV": 3.19, "neighbours_at_the_top_Å": "O 1.90, O 2.07, O 2.12, Ga 2.43, O 2.61, O 2.63, O 2.66", "next_site_eV": 0.91, "neighbours_there_Å": "O 2.06, O 2.08, O 2.09, O 2.12, O 2.37, O 2.60", "guest_moves_Å": 1.9, "film's_largest_move_Å": 3.0, "lesser_sites_passed": 2}, {"top_eV": 4.3, "neighbours_at_the_top_Å": "O 1.81, O 1.87, Ga 2.35, O 2.45, O 2.48, Ga 2.72", "next_site_eV": 3.05, "neighbours_there_Å": "O 1.92, O 2.05, O 2.05, O 2.05, Ga 2.27, O 2.53, Ga 2.58", "guest_moves_Å": 2.9, "film's_largest_move_Å": 1.1, "lesser_sites_passed": 2}, {"top_eV": 4.02, "neighbours_at_the_top_Å": "O 1.93, O 2.01, O 2.12, O 2.29, Ga 2.37, O 2.47", "next_site_eV": 1.2, "neighbours_there_Å": "O 1.91, O 2.01, O 2.02, O 2.07, Ga 2.56", "guest_moves_Å": 1.4, "film's_largest_move_Å": 1.2, "lesser_sites_passed": 1}, {"top_eV": 3.52, "neighbours_at_the_top_Å": "O 1.93, O 1.96, O 2.26, O 2.40, Ga 2.43", "next_site_eV": 0.3, "neighbours_there_Å": "O 1.98, O 1.98, O 2.04, O 2.10", "guest_moves_Å": 4.4, "film's_largest_move_Å": 1.1, "lesser_sites_passed": 4}, {"top_eV": 1.77, "top_is": "the highest point of a pull or a band, as no saddle converged", "neighbours_at_the_top_Å": "O 1.95, O 2.02, O 2.17, O 2.31, O 2.64", "next_site_eV": 0.96, "neighbours_there_Å": "O 1.94, O 2.04, O 2.11, O 2.12, Ga 2.46", "guest_moves_Å": 1.5, "film's_largest_move_Å": 0.9}], "film's_bonds_changed_at_the_end": {"broken": {"Ga–O": 5}, "made": {"Ga–O": 5}}, "lasting_change_in_the_film_eV": -0.57}}, "cell 2": {"search": "11 paths that a learned potential proposed, 542 pulls and 23 bands met 290 sites and 68 converged saddles, in 20,823 force calls, of which the last 700 gained little or nothing.", "r²SCAN": {"lowest_site": {"film's_bonds_changed": {"broken": {"Ga–O": 14}, "made": {"Ga–O": 12}}, "neighbours_Å": "O 1.89, O 1.96, O 2.04, O 2.05", "guest's_Bader_charge_e": 0.91, "cell's_moment_μB": 1.0, "guest's_Hirshfeld_moment_μB": 0.72, "highest_filled_level": {"over_the_film's_valence_edge_eV": 1.4, "share_on_the_guest": 0.6}, "film's_strain_energy_eV": 4.19, "atoms_within_3.6_Å_of_the_guest_xyz": "O -0.04 -0.65 1.78; O 0.16 0.99 -1.69; O -1.98 0.12 -0.50; O 1.99 0.03 0.48; Ga -0.37 2.47 -0.69; Ga 1.86 -0.86 2.20; Ga 2.75 -0.56 -1.07; Ga -2.65 1.07 0.98; Ga -2.24 -1.01 -1.86; O 1.08 3.02 0.52; Ga 0.48 0.11 -3.30; O -1.93 2.75 0.21; Ga -1.42 -1.68 2.55; O -2.85 -0.82 1.77; O 2.13 -0.58 -2.76; O -0.98 -1.13 -3.23"}, "highest_top": {"distance_from_the_lowest_site_Å": 9.5, "film's_bonds_changed_since_then": {"broken": {"Ga–O": 14}, "made": {"Ga–O": 14}}, "neighbours_Å": "O 2.04, O 2.14, O 2.14, O 2.29, O 2.58, Ga 2.62", "guest's_Bader_charge_e": 0.93, "cell's_moment_μB": 1.0, "guest's_Hirshfeld_moment_μB": 0.82, "highest_filled_level": {"over_the_film's_valence_edge_eV": 0.78, "share_on_the_guest": 0.67}, "film's_strain_energy_eV": 3.73, "atoms_within_3.6_Å_of_the_guest_xyz": "O 0.54 -1.96 0.04; O -0.73 1.99 -0.28; O -1.47 -0.24 1.54; O 2.27 0.12 -0.29; Ga -0.35 -1.86 1.73; O 0.51 -0.25 -2.52; Ga -0.36 1.39 -2.19; O 1.30 1.73 1.76; Ga 2.03 2.05 0.07; O 1.13 -1.26 2.64; Ga 2.33 -0.19 -2.12; O 1.31 2.31 -1.77; O -2.24 1.08 -2.11; Ga -1.41 1.15 2.78; Ga -2.55 2.16 -0.54; Ga 1.13 -3.17 -1.27"}, "hops": [{"top_eV": 2.57, "neighbours_at_the_top_Å": "O 1.92, O 2.00, O 2.08, O 2.35, O 2.46, Ga 2.47, Ga 2.60", "next_site_eV": 0.92, "neighbours_there_Å": "O 1.97, O 1.99, O 2.09, O 2.09, Ga 2.38", "guest_moves_Å": 3.7, "film's_largest_move_Å": 1.0, "lesser_sites_passed": 3}, {"top_eV": 3.09, "neighbours_at_the_top_Å": "O 2.01, O 2.09, O 2.26, O 2.47, O 2.61", "next_site_eV": 1.87, "neighbours_there_Å": "O 1.98, O 1.99, O 2.10, O 2.17, Ga 2.54", "guest_moves_Å": 2.6, "film's_largest_move_Å": 1.9, "lesser_sites_passed": 8}, {"top_eV": 3.06, "neighbours_at_the_top_Å": "O 1.94, O 1.98, O 1.99, Ga 2.46, O 2.49", "next_site_eV": 1.7, "neighbours_there_Å": "O 2.09, O 2.09, O 2.10, O 2.11, O 2.39", "guest_moves_Å": 2.7, "film's_largest_move_Å": 1.3, "lesser_sites_passed": 5}, {"top_eV": 3.62, "neighbours_at_the_top_Å": "O 1.92, O 2.06, O 2.10, O 2.25, O 2.44, Ga 2.50", "next_site_eV": 2.42, "neighbours_there_Å": "O 1.98, O 2.00, O 2.01, O 2.05, Ga 2.50", "guest_moves_Å": 3.2, "film's_largest_move_Å": 1.3, "lesser_sites_passed": 4}, {"top_eV": 3.54, "neighbours_at_the_top_Å": "O 2.01, O 2.04, O 2.11, O 2.15, Ga 2.49", "next_site_eV": 1.84, "neighbours_there_Å": "O 1.95, O 2.05, O 2.07, O 2.09", "guest_moves_Å": 0.7, "film's_largest_move_Å": 1.7, "lesser_sites_passed": 2}, {"top_eV": 3.83, "neighbours_at_the_top_Å": "O 2.04, O 2.14, O 2.14, O 2.29, O 2.58, Ga 2.62", "next_site_eV": 3.17, "neighbours_there_Å": "O 1.98, O 2.07, O 2.13, O 2.13, Ga 2.56", "guest_moves_Å": 1.5, "film's_largest_move_Å": 1.3, "lesser_sites_passed": 2}], "film's_bonds_changed_at_the_end": {"broken": {"Ga–O": 14}, "made": {"Ga–O": 14}}, "lasting_change_in_the_film_eV": 0.73}}}, "doubts": ["Some of these results are doubtful; see the notes after them."], "notes_on_the_results": {"doubts": ["At the lowest site in cell 1, in r²SCAN, r²SCAN+rVV10, PBEsol, HSE06 and DD-PBE0, an electron lies in the film, away from the guest.", "At the lowest site in cell 1, the program questions the state or energy in HSE06 and DD-PBE0 (gap_may_close).", "In cell 2 the guest leaves the film damaged, so a lower way probably exists, which may be a collective one.", "The search in cell 2 was still finding lower chains or sites near its end."]}, "run_times": ["further relaxations at one charge, in r²SCAN at the searches' cutoff, in our DFT code, 2 runs (106 atoms): 121 to 124 s each on one H100.", "a stretch of the search for hops, in r²SCAN at the searches' cutoff, in our DFT code, 6 runs (106 atoms): 782 to 1,279 s each on one H100.", "searches for saddles and their ends with a learned potential, and not DFT, 4 runs (106 atoms): 498 to 626 s each on one shared H100.", "saddles from proposed paths, in r²SCAN at the searches' cutoff, in our DFT code, 2 runs (106 atoms): 311 to 441 s each on one H100.", "bands that could complete a lower chain, in r²SCAN at the searches' cutoff, in our DFT code, 3 runs (106 atoms): 114 to 149 s each on one H100.", "single points in r²SCAN, with the search for lower states, in our DFT code, 8 runs (105 to 106 atoms): 97 to 757 s each on 8 vCPUs (AMD EPYC 9755).", "single points in r²SCAN, then r²SCAN+rVV10, then PBEsol, with the search for lower states, in our DFT code, 4 runs (106 atoms): 191 to 408 s each on 8 vCPUs (AMD EPYC 9755).", "single points in HSE06, then DD-PBE0, with the search for lower states, in our DFT code, 4 runs (106 atoms): 27 to 40 s each on one H100.", "relaxations of the film with the guest taken out, in r²SCAN at the searches' cutoff, in our DFT code, 2 runs (105 atoms): 147 to 513 s each on 4 vCPUs (AMD EPYC 9755)."]}